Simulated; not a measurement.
{"formula": "Ni2VGa", "space_group": "Fm-3m", "property": "relaxed structure and ground state", "method": {"name": "PBE0", "program": "dft", "in_general": "The crystal is relaxed with density functional theory in a plane-wave PAW code, using PBE0, a hybrid functional with a quarter of exact exchange, with spin. DFT starts from a learned potential's guess (PET-MAD or PET-OMat) where that lies near the starting structure, and from the starting structure too where the guess goes far. A few collinear magnetic orders are tried wherever a moment survives, and the relaxation keeps the starting symmetry unless such an order lowers it. All this is at 0 K, for perfectly ordered crystals, without zero-point energy, spin–orbit coupling, a Hubbard U or long-range dispersion forces. Here r²SCAN relaxes each crystal first and searches its magnetic orders. PBE0 then relaxes it again on a coarser k-mesh, and its energy is corrected to the usual mesh by the change that r²SCAN shows between the two. In HSE06, where we tested it, that leaves an error of about 2 meV per atom in an insulator, and up to 20 in a metal. Where both functionals give a crystal no moments and a gap of over 0.15 eV, and r²SCAN shows that the coarser mesh displaces its structure, that is corrected in the same way.", "caveats": ["Elemental Ni's magnetic order and energy are in doubt, since its d orbitals have several states. In our tests in HSE06, a ferromagnet of lower symmetry lay 0.05 eV per atom below the cubic one that was compared.", "In a magnetic alloy or element, PBE0 has several states of the d orbitals, and one of lower symmetry may lie below this one. In our tests in HSE06 one did in four of eight such metals, by 0.04 to 0.21 eV per atom."]}, "notes": ["In a magnetic alloy or element, PBE0 has several states of the d orbitals, and one of lower symmetry may lie below this one. In our tests in HSE06 one did in four of eight such metals, by 0.04 to 0.21 eV per atom.", "PBE0 began from r²SCAN's result, and ran on a coarser k-mesh. Its energy is corrected to the usual mesh by the change that r²SCAN shows between the two, which in a metal leaves it uncertain by 5 to 20 meV per atom.", "Elemental Ni's magnetic order and energy are in doubt, since its d orbitals have several states. In our tests in HSE06, a ferromagnet of lower symmetry lay 0.05 eV per atom below the cubic one that was compared."], "structure": {"cell": {"a": 5.743}, "sites": [["Ni", "8c", 0.25, 0.25, 0.25], ["V", "4a", 0, 0, 0], ["Ga", "4b", 0.5, 0.5, 0.5]], "relaxed_in": "PBE0", "starting_structure": "a measured one from the Crystallography Open Database", "before_relaxation": {"space_group": "Fm-3m", "cell": {"a": 5.806}, "sites": [["Ni", "8c", 0.25, 0.25, 0.25], ["V", "4a", 0, 0, 0], ["Ga", "4b", 0.5, 0.5, 0.5]]}}, "values": {"volume_Å3_per_atom": 11.84, "density_g_per_cm3": 8.35, "band_gap_eV": 0.0, "magnetic_order": "ferromagnetic", "net_spin_moment_μB_per_formula_unit": 0.27, "largest_atomic_spin_moment_μB": 0.49}, "measured": ["Measured at an unlisted temperature: a = 5.806 Å (Dopovidi Akademii Nauk Ukrains'koi RSR, page 1329, 1962; COD 1522462). The relaxed volume is 3.2% smaller."], "notes_on_the_results": {"notes": ["Relaxed Ni₂VGa: space group Fm-3m, 4 atoms in the primitive cell, 11.84 Å³ per atom, 8.35 g/cm³", "Neighbours: Ni has 4 V at 2.49 Å, 4 Ga at 2.49 Å and 6 Ni at 2.87 Å. V has 8 Ni at 2.49 Å and 6 Ga at 2.87 Å. Ga has 8 Ni at 2.49 Å and 6 V at 2.87 Å.", "Formation energy: −0.333 eV per atom, from fcc Ni (space group Fm-3m, antiferromagnetic in the lowest state that our search found in PBE0, unlike the real metal), bcc V (space group Im-3m) and α-Ga (space group Cmce).", "Magnetism: ferromagnetic, with a net moment of 0.27 μB per formula unit (μ₀M = 0.067 T). The moments within atomic spheres, whose radii are about 0.4 of each atom's shortest bond and so grow with it, are Ni −0.11, V 0.49 μB. r²SCAN gives smaller moments or none. These came from a start with parallel high spins in PBE0, which ended 9 meV per atom below its run from r²SCAN's state, before any atom moved. Opposed spins of that size weren't tried, so they may lie lower.", "r²SCAN had relaxed the crystal to 11.83 Å³ per atom.", "Band gap (PBE0): none, so it is a metal."]}, "run_times": {"this_calculation": ["r²SCAN single point, 19 runs: from 4 s (4 atoms, 8×8×8 k-mesh) to 27 s (8 atoms, 432 k-points, spin-polarised, light settings) on 4 vCPUs, summing to 3.5 min.", "r²SCAN relaxation, 2 runs (4 atoms, 4 steps): 10 s (9×9×9 k-mesh) and 15 s (16×16×16 k-mesh) on 4 vCPUs (Intel Xeon).", "r²SCAN relaxation, 4 runs (4 atoms, 16×16×16 k-mesh, spin-polarised): from 6 s (4 steps) to 12 s (5 steps) on 16 vCPUs, summing to 34 s.", "PBE0 single point, 3 runs (4 atoms, 8×8×8 k-mesh): from 37 s to 3.7 min (spin-polarised) on 16 vCPUs, summing to 5.9 min.", "PBE0 relaxation, 2 runs (4 atoms, 8×8×8 k-mesh): 2.0 min (4 steps) and 4.3 min (spin-polarised, 3 steps) on 16 vCPUs (AMD EPYC).", "Together these used 3.7 vCPU-hours."]}}